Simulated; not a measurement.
{"formula": "Ag2CuPSe4", "space_group": "I-4", "property": "second-order optical susceptibility", "method": {"name": "r²SCAN perturbation theory to third order, for the electrons at low frequency with the ions held", "program": "The DFT code, with our own scripts for the figures over directions", "known_error": "The error of these figures isn't known, since our tests against measurement counted no such run."}, "notes": ["The response has local fields but no excitons, and keeps r²SCAN's own gap, which is about 0.6 eV on its k-mesh, though a mesh can miss the band edges.", "Copper's filled 3d levels lie too high in r²SCAN, which often makes the gap far too narrow, so the electrons' response may be several times too large.", "The remaining notes are on the crystal's structure and ground state.", "r²SCAN puts Cu's and Ag's filled d levels too high, so such a compound's gap is typically 0.6 to 1.1 eV too narrow, and can close."], "caution": "Some of these results are doubtful; see the notes after them.", "structure": {"cell": {"a": 5.94, "c": 10.575}, "sites": [["Ag", "2a", 0, 0, 0], ["Ag", "2c", 0, 0.5, 0.25], ["Cu", "2b", 0, 0, 0.5], ["P", "2d", 0, 0.5, 0.75], ["Se", "8g", 0.202, 0.2648, 0.6273]], "relaxed_in": "r²SCAN", "starting_structure": "a calculated one from the Alexandria database"}, "values": {"powder_d_pm_per_V": null, "largest_d_with_pump_and_harmonic_polarised_alike_pm_per_V": null}, "ground_state": {"method": "r²SCAN", "program": "dft", "energy_above_hull_meV_per_atom": 13, "magnetic_order": "none"}, "notes_on_the_results": {"notes": ["This run failed a check, so its figures are only in these notes, as calculated, and aren't given as values. In r²SCAN the least direct gap is only 0.64 eV, under our limit of 0.7 eV, below which a response of third order depends strongly on the gap, and may not be converged.", "d = χ⁽²⁾/2 in pm/V, with x, y and z along a, b and c: d₁₄ = +127, d₃₁ = +73.6, and symmetry gives the rest.", "Kurtz and Perry's root mean square over orientations, as for a powder, is 124 pm/V. With the pump and its harmonic polarised alike, d reaches 169 pm/V, at θ = 55° from z and φ = 30° from x.", "The electrons' refractive index at low frequency is 3.185 for light polarised across c and 3.218 along it. Miller's ratio, the powder's d over the cube of the mean susceptibility of 9.21, is 0.158 pm/V. The run bounds its own numerical error at 0.37 pm/V in an entry of d.", "A polar vibration, at 12i cm⁻¹, is too near zero to tell whether the crystal would distort."]}, "run_times": {"this_property": ["r²SCAN DFPT Raman tensors and χ⁽²⁾ with their ground state (8 atoms, 4×4×4 k-mesh, 7×7×7 k-mesh for the density and further k-points of its own for the field's response): 23 min on 16 vCPUs (AMD EPYC)."]}}